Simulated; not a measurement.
{"formula": "SrMg2N2", "space_group": "P-3m1", "property": "vacancy", "of": {"defect": "Sr vacancy", "charge": 0}, "method": {"name": "r²SCAN supercell, relaxed in a fixed cell", "program": "dft", "known_error": "In 25 pure metals the vacancy's energy was 0.3 eV from the measured one on average and up to 1.1 eV off, and five vacancies other than O's in compounds with a gap were 0.2 to 1.1 eV too low; no alloy or metallic compound was checked, and of magnetic compounds only two oxides, whose O vacancies were 0.3 and 0.9 eV too high."}, "notes": ["It is in a supercell of 90 atoms that repeats every 10.8 Å.", "In the compound the chemical potential of Sr is at most its element's, and wherever it is lower, the vacancy costs less by as much.", "Only the neutral defect was calculated, though in a crystal with a gap a charged one may cost less.", "The remaining notes are on the crystal's structure and ground state.", "The gap in r²SCAN is typically 20 to 30% too narrow, by our tests."], "caution": "Some of these results are doubtful; see the notes after them.", "structure": {"cell": {"a": 3.612, "c": 6.346}, "sites": [["Sr", "1a", 0, 0, 0], ["Mg", "2d", "1/3", "2/3", 0.3694], ["N", "2d", "1/3", "2/3", 0.7195]], "relaxed_in": "r²SCAN", "starting_structure": "a calculated one from the Materials Project"}, "values": {"formation_energy_with_its_atom_put_in_its_element_eV": 4.87, "the_same_with_no_atom_moved_eV": 6.34, "element_as": "fcc Sr (space group Fm-3m, ferromagnetic in r²SCAN, unlike the real metal; the moments lower that metal by about 8 meV per Sr atom)", "change_of_net_moment_muB": 0.0}, "ground_state": {"method": "r²SCAN", "program": "dft", "energy_above_hull_meV_per_atom": 0, "magnetic_order": "none"}, "notes_on_the_results": {"notes": ["Relaxing moves the nearest atoms: 6 N by 0.13 Å outwards; 6 Mg by 0.16 Å inwards.", "The crystal's gap in r²SCAN is 2.42 eV, and the vacancy leaves 2.0 holes in the valence band or near it. Electrons or holes crowd the band of so small a cell, and an estimate of that, 0.16 eV, has been taken off the energy. Even so, the vacancy's energy can lie 0.5 eV from a lone one's.", "Many real oxides, nitrides and halides trap a hole on one or two anions beside a cation's vacancy, and a functional without exact exchange tends to spread it. So such a vacancy's empty levels may lie much deeper in the gap, and nothing here shows that it is a shallow acceptor.", "A learned potential (PET-OMat) gave DFT its first guess, and found no other low minimum by pushing the atoms around this vacancy. A further starting structure for DFT had a new bond between two of the vacancy's anions. That gave no clearly lower form."]}, "run_times": {"this_property": ["The learned potential PET-OMat, relaxations of a supercell with a vacancy (89 atoms, 1 defect position): 48 s on 16 vCPUs (AMD EPYC).", "r²SCAN relaxation in a fixed cell, 3 runs (9 k-points): from 17 s (90 atoms, 4 steps) to 60 s (89 atoms, 10 steps) on 16 vCPUs (AMD EPYC), summing to 95 s.", "r²SCAN single point, 6 runs (89 atoms): from 12 s (9 k-points) to 64 s (9 k-points, spin-polarised) on 16 vCPUs (AMD EPYC), summing to 3.4 min.", "r²SCAN single point, 2 runs (5 atoms): 6 s (162 k-points) and 7 s (324 k-points) on 4 vCPUs (Intel Xeon 6975P-C).", "Together these used 94 vCPU-minutes.", "Its runs, timed or not, include those on the perfect crystal, but not any shared ones behind its element's energy."]}}